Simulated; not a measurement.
{"formula": "ZrSiO4", "space_group": "I4_1/amd", "property": "phonon-limited carrier mobility", "of": {"carriers": "holes"}, "method": {"name": "Iterated Boltzmann equation with all phonons and electron–phonon matrix elements in PBEsol at the structure given, dipoles and quadrupoles included, on bands that our own script fitted to HSE06's, without spin–orbit coupling", "program": "ABINIT 10.8.3, and our DFT code for HSE06's bands", "known_error": "It leaves out defects, dopants, polarons and two-phonon scattering, and in our tests ten mobilities of crystals without oxygen came out 0.7 to 3.2 times those measured, and those of KTaO₃'s and anatase's electrons, which lie in bands of d states, five and eight times."}, "notes": ["The conductivity mass is the harmonic mean over three axes.", "Values without an axis are means over directions.", "The remaining notes are on the crystal's structure and ground state.", "The gap in r²SCAN is typically 20 to 30% too narrow, by our tests."], "caution": "Some of these results are doubtful; see the notes after them.", "values": {"drift_mobility_300K_cm2_per_V_s": 10, "drift_mobility_by_axis_300K_cm2_per_V_s": {"a": 13, "c": 3.9}, "weighted_mobility_300K_cm2_per_V_s": 70, "diffusion_coefficient_300K_cm2_per_s": 0.26, "momentum_relaxation_time_300K_fs": 13, "acoustic_branches_share_of_resistance_to_nearest_5_percent": null, "conductivity_mass_300K_in_electron_masses": 2.4, "conductivity_mass_by_axis_300K_in_electron_masses": {"a": 1.8, "c": 6.3}, "density_of_states_mass_of_all_valleys_300K_in_electron_masses": 3.6, "effective_density_of_states_300K_1e19_per_cm3": 17, "modelled_seebeck_coefficient_at_1e18_per_cm3_300K_microvolt_per_K": 590, "modelled_highest_power_factor_300K_microwatt_per_cm_K2": 5.8, "electronic_permittivity": 3.7, "static_permittivity": 12.5, "highest_phonon_energy_meV": 137}, "structure": {"origin_choice": 2, "cell": {"a": 6.624, "c": 5.988}, "sites": [["Zr", "4a", 0, 0.75, 0.125], ["Si", "4b", 0, 0.25, 0.375], ["O", "16h", 0, 0.066, 0.1959]], "relaxed_in": "r²SCAN", "starting_structure": "a measured one from the Crystallography Open Database"}, "ground_state": {"method": "r²SCAN", "program": "our DFT code", "energy_above_hull_meV_per_atom": 0, "magnetic_order": "none"}, "notes_on_the_results": {"notes": ["Along at least one direction, the mobility isn't converged.", "The holes lie in one valley at Γ.", "The acoustic phonons (the three lowest branches) cause about 5% of the resistance, as found by a run with them alone.", "The permittivities are PBEsol's, with its gap widened by 1.82 eV, as much as HSE06 widens it between PBEsol's edges. 1/ε∞ − 1/ε₀, together with the polar phonons' energy, sets how strongly those of long wavelength scatter. At shorter wavelengths the scattering keeps more of PBEsol's own screening.", "The Seebeck coefficient and the power factor are from a model with these carriers alone, in which the conductivity is a power of the energy, fitted to the Boltzmann equation's solution. The power factor is the highest within the doping that the model covers, at about 10²⁰ per cm³. The model leaves out scattering by dopants, screening by their carriers, and phonon drag. In our tests on 19 samples of seven crystals, within the doping that it covers, it gave 0.3 to 1.4 times the measured Seebeck coefficients, and typically 0.8 times. It gave 1.2 to 6 times four measured power factors. Whether a crystal with so wide a gap can be doped that far isn't calculated. With a third as many wavevectors the power factor is 8% higher.", "With PBEsol's own bands (conductivity mass 2.4 mₑ) and electronic permittivity (4.2), the mobility would be about the same. With a third as many wavevectors for the carriers, the mobility is 9% higher, so a finer mesh would probably lower it further. That is for the mean. The coarser mesh gives 14 in the basal plane and 5.1 along c, so the mobility isn't converged along c. That coarser mesh, or one like it, gave the acoustic phonons' share and the values on PBEsol's own bands, which may be far off, so the share isn't among the values."]}, "run_times": {"this_property": ["ABINIT, PBEsol search for band valleys with its ground state (12 atoms): 8.5 min on 32 vCPUs (AMD EPYC).", "ABINIT, PBEsol DFPT electron–phonon coupling with its ground state and iterative Boltzmann mobilities (12 atoms, 3×3×3 q-mesh, k-meshes up to 14×14×14 near the band edge): 84 min on 60 vCPUs (AMD EPYC)."]}}